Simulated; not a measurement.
{"title": "GeF₂ leaving (*Si)₂GeF₂, on Si₀.₅Ge₀.₅(100)-(2×1), with one F on each dimer atom (after 1 F₂), at site 3", "sort": "desorption of a product", "process": "chemical etching, by neutral molecules or atoms in a vacuum, with no ions, light or solvent", "equation": "(*Si)₂GeF₂ → the surface without it + GeF₂(g)", "notation": "A star marks an atom that is bound to the rest of the solid, a dot a dangling bond, and (g) one molecule or atom in the gas.", "surface": "Si₀.₅Ge₀.₅(100)-(2×1), with one F on each dimer atom. It was made from the H-ended face, with F in place of each H. The surface had already been through (*Si)₂(*SiF)GeF + F₂(g) → (*Si)₂GeF₂ + *SiF₂. Each earlier step gave the lowest such product that a search found, whatever its barrier.", "series": [{"series": "A surface atom desorbs with its end groups (the atom's end groups: F₂; the atom's bonds to the solid: 2; the earlier steps: 1 × F₂; what leaves with it: F₂)", "what_changes": "the surface and its site", "here": "Si₀.₅Ge₀.₅(100)-(2×1), with one F on each dimer atom; site 3; (*Si)₂GeF₂"}, {"series": "A surface atom desorbs with its end groups (the surface: Si₀.₅Ge₀.₅(100)-(2×1), with one X on each dimer atom; the site: atom 50, (*Si)₂GeX₂; the atom's end groups: X₂; the atom's bonds to the solid: 2; the earlier steps: 1 × X₂; what leaves with it: X₂)", "what_changes": "the halogen X", "here": "F"}], "method": {"slab": "The slab was cut from the bulk crystal, with 7 atomic layers and an H-capped back. The lowest 2 layers and their H are held. For this record DFT relaxed all but the 32 held atoms of the slab's 82 (Ge₂₈Si₂₈H₁₆F₁₀), in a periodic cell of 11.07 by 11.07 Å at 90° (1.22 nm²) that is 25 Å high.", "dft": "Plane-wave PAW DFT, with a cutoff of 570 eV (around which the plane waves fade out), a 2×2 mesh of k-points shifted from Γ by 0.5 and 0.5 of a step, Gaussian smearing of 0.01 eV and a dipole correction. Each gas is one molecule in a box, at the same cutoff. Structures were converged on r²SCAN+rVV10's own forces, to 0.03 eV/Å unless a doubt says otherwise, by our optimiser, in which a learned potential only chooses the next point. Each energy is then a single point with a search for lower electronic states, magnetic ones included. The values in HSE06-D3(BJ), rev-vdW-DF2, RPBE and ωB97M-V are such single points on r²SCAN+rVV10's structures, and not those methods' own minima or saddles. RPBE has no dispersion term, so can put a state that dispersion binds, as it does a large adsorbed molecule, far too high.", "search": "Paths were searched with the potential PET-MAD (PET-MAD-S 1.6, learned from r²SCAN without spin), with D3(BJ) added. From 2 choices of reacting atoms it relaxed 105 poses with the bonds half made, tried to climb from 12 of them to saddles, and drove the bonds from 10 other starts, and found 9 paths, repeats included. The choices were of these sorts: directly; with its two neighbours drawn together. 5 of the lowest paths were then tried in DFT. The record gives the lowest, preferring those without side reactions. Each saddle has a negative curvature in DFT, and was followed down on both sides. A lower path, or another reaction altogether, may exist. Beside those counts, a second search from 31 new starts, with another learned potential, offered DFT one further path. The lowest product was also sought by a second search, from new starts.", "zero_point_terms": "They are harmonic, from the vibrations of 11 atoms at and around the reacting bonds, with all the others held."}, "known_errors": ["Against seven measured activation energies of eliminations from silanes, halodisilanes and germanes in the gas, r²SCAN+rVV10 with zero-point terms was off by 0.18 eV on average (8%), and missed our mark on the changes between like reactions (0.28 eV off, or about 100% of their mean size). On those molecules ωB97M-V (7%) and CCSD(T) (5%) met our marks. Taking SiF₂, SiCl₂, GeCl₂ or GeBr₂ out of a whole dimer on a perfect (100) terrace needed about twice the energy that their measured desorption temperatures imply (2.1 eV or 93% more, for an assumed prefactor of 10¹⁴ per second), which missed our mark, so a real face probably loses them by another route.", "In a random 44 steps with a whole barrier, a harder search from another seed moved that by a mean 0.04 eV (3%), and lowered no highest saddle by over 0.05 eV, but in two it found only a barrier 0.3 or 0.5 eV (5 or 48%) higher. Of eight with a partial or stray path, it lowered one by 1.05 eV (75% of those barriers' mean). Of 11 with no barrier, it gave a saddle in one. ", "Energies are electronic ones, extrapolated to no smearing, with no zero-point, thermal or entropy terms and no spin–orbit coupling. They hold for this slab and coverage, and the slab's size wasn't varied for this case.", "A surface that earlier steps prepared may not be in its lowest form. "], "doubts": ["The alloy is one random arrangement, with each layer half Ge and every dimer Si–Ge, whereas Ge gathers at a real face."], "reacting_bonds": {"mechanism_searched": "The reacting Ge atom and its F₂ are drawn away from every atom that holds them.", "site_and_mechanism": "with its two neighbours drawn together", "bonds_to_break": ["Ge50–Si42", "Ge50–Si47"], "pairs_that_the_search_drew_together": ["Si42–Si47"]}, "outcome": "Two saddles were found on the path. The step's largest rise is from the surface before the step to the products apart.", "values": [{"quantity": "barrier", "definition": "The energy of saddle 1 less that of the surface before the step. It's the path's largest rise from a minimum to a later saddle.", "eV": {"r²SCAN+rVV10": 2.0, "HSE06-D3(BJ)": 2.1, "rev-vdW-DF2": 1.74, "RPBE": 1.82}, "agreement": "The slab's 3 methods with dispersion span 0.36 eV, or 18% of r²SCAN+rVV10's value.", "zero_point_term_to_add_eV": {"r²SCAN+rVV10": -0.05}}, {"quantity": "reverse barrier", "definition": "The energy of saddle 1 less that of intermediate 2. It's the largest such rise on the way back from the path's end.", "eV": {"r²SCAN+rVV10": 1.56, "HSE06-D3(BJ)": 1.66, "rev-vdW-DF2": 1.59, "RPBE": 1.47}, "agreement": "The slab's 3 methods with dispersion span 0.10 eV, or 6% of r²SCAN+rVV10's value.", "zero_point_term_to_add_eV": {"r²SCAN+rVV10": -0.03}}, {"quantity": "largest rise", "definition": "Each method's own largest rise from one state to a later one, between the reactants and the products, among the states that it calculated. In r²SCAN+rVV10 it's from the surface before the step to the products apart.", "eV": {"r²SCAN+rVV10": 2.54, "HSE06-D3(BJ)": 2.53, "rev-vdW-DF2": 1.79, "RPBE": 1.82}, "agreement": "The slab's 3 methods with dispersion span 0.75 eV, or 30% of r²SCAN+rVV10's value.", "zero_point_term_to_add_eV": {"r²SCAN+rVV10": -0.09}}, {"quantity": "reaction energy", "definition": "The energy of the products apart less that of the surface before the step. It's negative where the step releases energy. The surface after is the lowest of 2 relaxed forms.", "eV": {"r²SCAN+rVV10": 2.54, "HSE06-D3(BJ)": 2.53, "rev-vdW-DF2": 1.79, "RPBE": 1.06}, "agreement": "The slab's 3 methods with dispersion agree on the sign, and span 0.75 eV, or 30% of r²SCAN+rVV10's value. RPBE, without dispersion, has the same sign as r²SCAN+rVV10.", "zero_point_term_to_add_eV": {"r²SCAN+rVV10": -0.09}}, {"quantity": "reaction energy before anything leaves", "definition": "The energy of the path's end less that of the surface before the step.", "eV": {"r²SCAN+rVV10": 1.65, "HSE06-D3(BJ)": 1.64, "rev-vdW-DF2": 1.01, "RPBE": 0.99}, "agreement": "The slab's 3 methods with dispersion agree on the sign, and span 0.64 eV, or 39% of r²SCAN+rVV10's value. RPBE, without dispersion, has the same sign as r²SCAN+rVV10.", "zero_point_term_to_add_eV": {"r²SCAN+rVV10": -0.07}}, {"quantity": "desorption energy of what leaves", "definition": "The energy of the products apart less that of the path's end. It includes the surface's relaxation afterwards, and no barrier to it was searched for.", "eV": {"r²SCAN+rVV10": 0.89, "HSE06-D3(BJ)": 0.88, "rev-vdW-DF2": 0.78, "RPBE": 0.07}, "agreement": "The slab's 3 methods with dispersion agree on the sign, and span 0.11 eV, or 12% of r²SCAN+rVV10's value. RPBE, without dispersion, has the same sign as r²SCAN+rVV10.", "zero_point_term_to_add_eV": {"r²SCAN+rVV10": -0.02}}], "rate_constants": {"about": "log₁₀ of rates in s⁻¹ over one saddle at one site, by harmonic transition-state theory. Each takes its method's energies, and r²SCAN+rVV10's quantum vibrations of the atoms that the zero-point terms cover, with those under 50 cm⁻¹ raised to that. The spread is that of the methods with dispersion. It isn't the whole error, since tunnelling, other paths, anharmonic motion and the other atoms' entropy are left out. None is given where a barrier is too low for the theory, or from a molecule that the method binds by under 3kT. They haven't been checked against measurements, and aren't rates of growth or etching.", "tables": [{"of": "From the surface before the step over saddle 1. The products lie above this saddle, so the whole step can be far slower.", "rates": [{"celsius": 25, "log10_per_second": {"r²SCAN+rVV10": -19.8, "HSE06-D3(BJ)": -21.5, "rev-vdW-DF2": -15.4, "RPBE": -16.8}, "spread_in_decades": 6.1}, {"celsius": 250, "log10_per_second": {"r²SCAN+rVV10": -5.4, "HSE06-D3(BJ)": -6.4, "rev-vdW-DF2": -2.9, "RPBE": -3.7}, "spread_in_decades": 3.5}, {"celsius": 600, "log10_per_second": {"r²SCAN+rVV10": 2.3, "HSE06-D3(BJ)": 1.7, "rev-vdW-DF2": 3.8, "RPBE": 3.3}, "spread_in_decades": 2.1}]}, {"of": "Backwards from intermediate 2 over saddle 1.", "rates": [{"celsius": 25, "log10_per_second": {"r²SCAN+rVV10": -13.0, "HSE06-D3(BJ)": -14.6, "rev-vdW-DF2": -13.4, "RPBE": -11.4}, "spread_in_decades": 1.6}, {"celsius": 250, "log10_per_second": {"r²SCAN+rVV10": -1.7, "HSE06-D3(BJ)": -2.6, "rev-vdW-DF2": -1.9, "RPBE": -0.8}, "spread_in_decades": 0.9}, {"celsius": 600, "log10_per_second": {"r²SCAN+rVV10": 4.3, "HSE06-D3(BJ)": 3.8, "rev-vdW-DF2": 4.2, "RPBE": 4.9}, "spread_in_decades": 0.5}]}]}, "notes": ["Where two minima follow each other on the path, the saddle between them wasn't located. They can differ in conformation or in bonding.", "A separate search over sites and conformers found no product of this equation alone that lies more than 0.05 eV below this path's."], "states": {"about": "All of these are r²SCAN+rVV10's, unless a key names another method. An atom's number is its place in the cell, and a bonded neighbour is any atom within about 1.3 times the sum of the covalent radii, which at a saddle can be a mere contact. Energies count from the surface before the step, with any arriving gas far away. An imaginary wavenumber is from DFT's curvature along a direction that the optimiser's model gave, so its size is a lower limit. Bader's charges are left out where their basins were doubtful, and on a slab with covalent bonds between like atoms, where their signs can mislead. Löwdin's are on another scale, and are too positive by the electrons that their orbitals miss, as their mean shows. Atoms' moments are Hirshfeld's. A slab's gap and edges are those of the whole thin slab at its k-points, surface states and underside included, so they aren't the material's own. Those points omit Γ, so they can overstate even the slab's gap, and serve only to compare states. Where a molecule has no bound empty level, its LUMO is a state of its box. The dipole is the whole cell's, and is positive where its positive end is on top.", "in_order": [{"state": "the surface before the step", "is": "a minimum", "energy_eV": 0.0, "lengths_Å": {"Ge50–Si42": 2.4, "Ge50–Si47": 2.39, "Si42–Si47": 4.08}, "bonded_neighbours_Å": {"Si42": "Si49 2.36, Si37 2.36, Si34 2.38, Ge50 2.40", "Si47": "Si55 2.35, Ge38 2.39, Ge50 2.39, Ge39 2.40", "Ge50": "F81 1.72, F74 1.77, Si47 2.39, Si42 2.40"}, "loewdin_charges_e": {"Si42": -0.06, "Si47": 0.0, "Ge50": 1.04, "mean of all atoms": 0.04}, "gap_eV": {"r²SCAN+rVV10": 1.4, "HSE06-D3(BJ)": 1.83}, "band_edges_from_the_vacuum_eV": {"r²SCAN+rVV10": {"highest_filled": -7.02, "lowest_empty": -5.62}, "HSE06-D3(BJ)": {"highest_filled": -7.37, "lowest_empty": -5.55}}, "dipole_e_Å": -1.4}, {"state": "the path's start", "is": "a minimum", "energy_eV": 0.0, "lengths_Å": {"Ge50–Si42": 2.4, "Ge50–Si47": 2.39, "Si42–Si47": 4.08}}, {"state": "saddle 1", "is": "a saddle", "energy_eV": 2.0, "lengths_Å": {"Ge50–Si42": 2.57, "Ge50–Si47": 3.36, "Si42–Si47": 4.12}, "imaginary_wavenumber_per_cm": 100, "bonded_neighbours_Å": {"Si42": "Si49 2.35, Si37 2.36, Si34 2.37, Ge50 2.57", "Si47": "Si55 2.33, Ge38 2.36, Ge39 2.38", "Ge50": "F81 1.75, F74 1.80, Si42 2.57"}, "loewdin_charges_e": {"Si42": -0.03, "Si47": 0.06, "Ge50": 0.93, "mean of all atoms": 0.04}, "moments_muB": {"cell": 0.0, "Si47": 0.46, "Ge50": -0.31, "Si42": -0.22}, "gap_eV": {"r²SCAN+rVV10": 0.4, "HSE06-D3(BJ)": 0.74}, "dipole_e_Å": -1.25}, {"state": "intermediate 1", "is": "a minimum", "energy_eV": 1.76, "lengths_Å": {"Ge50–Si42": 2.89, "Ge50–Si47": 3.69, "Si42–Si47": 3.5}}, {"state": "intermediate 2", "is": "a minimum", "energy_eV": 0.43, "lengths_Å": {"Ge50–Si42": 2.56, "Ge50–Si47": 3.62, "Si42–Si47": 4.13}, "bonded_neighbours_Å": {"Si42": "Si49 2.33, Si37 2.36, Si34 2.37, Ge50 2.56", "Si47": "F74 1.68, Si55 2.33, Ge38 2.36, Ge39 2.39", "Ge50": "F81 1.81, F74 2.14, Si42 2.56"}, "loewdin_charges_e": {"Si42": -0.13, "Si47": 0.59, "Ge50": 0.73, "mean of all atoms": 0.04}, "gap_eV": {"r²SCAN+rVV10": 1.52, "HSE06-D3(BJ)": 1.93}, "dipole_e_Å": -1.08, "other_bonds_since_the_reactants": "Si47–F74 formed"}, {"state": "saddle 2", "is": "a saddle", "energy_eV": 1.82, "lengths_Å": {"Ge50–Si42": 3.53, "Ge50–Si47": 3.96, "Si42–Si47": 3.16}, "imaginary_wavenumber_per_cm": 49, "bonded_neighbours_Å": {"Si42": "Si37 2.36, Si34 2.39, Si49 2.45", "Si47": "Ge38 2.38, Ge39 2.40, Si55 2.44", "Ge50": "F81 1.77, F74 1.78"}, "loewdin_charges_e": {"Si42": -0.04, "Si47": 0.1, "Ge50": 1.07, "mean of all atoms": 0.04}, "gap_eV": {"r²SCAN+rVV10": 0.6, "HSE06-D3(BJ)": 0.96}, "dipole_e_Å": -0.85}, {"state": "the path's end", "is": "a minimum", "energy_eV": 1.65, "lengths_Å": {"Ge50–Si42": 4.23, "Ge50–Si47": 4.35, "Si42–Si47": 3.04}, "bonded_neighbours_Å": {"Si42": "Si37 2.37, Si34 2.39, Si49 2.46", "Si47": "Ge38 2.39, Ge39 2.41, Si55 2.46", "Ge50": "F74 1.78, F81 1.78, F75 2.30"}, "loewdin_charges_e": {"Si42": 0.04, "Si47": 0.1, "Ge50": 1.07, "mean of all atoms": 0.04}, "gap_eV": {"r²SCAN+rVV10": 0.73, "HSE06-D3(BJ)": 1.1}, "dipole_e_Å": -0.79, "other_bonds_since_the_reactants": "Ge50–F75 formed"}, {"state": "the surface after the step", "is": "a minimum", "lengths_Å": {"Si42–Si47": 3.1}, "bonded_neighbours_Å": {"Si42": "Si37 2.37, Si34 2.39, Si49 2.46", "Si47": "Ge38 2.39, Ge39 2.41, Si55 2.46"}, "loewdin_charges_e": {"Si42": 0.0, "Si47": 0.05, "mean of all atoms": 0.04}, "gap_eV": {"r²SCAN+rVV10": 0.65, "HSE06-D3(BJ)": 1.01}, "band_edges_from_the_vacuum_eV": {"r²SCAN+rVV10": {"highest_filled": -6.82, "lowest_empty": -6.17}, "HSE06-D3(BJ)": {"highest_filled": -7.14, "lowest_empty": -6.13}}, "dipole_e_Å": -1.23}, {"state": "the leaving gas", "is": "a molecule of GeF₂", "bonded_neighbours_Å": {"Ge50": "F74 1.74, F81 1.74"}, "loewdin_charges_e": {"Ge50": 1.08, "mean of all atoms": 0.05}, "homo_lumo_gap_eV": {"r²SCAN+rVV10": 4.84, "HSE06-D3(BJ)": 5.73}}]}, "structures": {"about": "Positions in Å of the reacting groups and the atoms that hold them, with the vacuum along +z. The minima and saddles are r²SCAN+rVV10's. The slab is periodic in its plane, so two bonded atoms may be printed a cell apart.", "the path's start": "Si34 5.51 8.30 12.60; Si37 8.32 5.56 12.41; Ge38 11.03 8.29 12.43; Ge39 8.34 11.10 12.60; Si42 6.91 6.82 13.83; Si47 9.80 9.71 13.91; Si49 6.03 5.08 15.15; Ge50 8.17 8.42 15.10; Si55 11.58 10.64 15.11; F74 6.91 9.64 15.37; F75 5.23 11.20 16.68; F81 8.52 8.02 16.74", "saddle 1": "Si34 5.51 8.30 12.62; Si37 8.32 5.58 12.43; Ge38 11.03 8.30 12.43; Ge39 8.34 11.08 12.59; Si42 6.87 6.79 13.84; Si47 9.79 9.70 13.88; Si49 6.01 5.02 15.12; Ge50 7.50 8.24 15.86; Si55 11.55 10.61 15.10; F74 7.21 9.89 15.20; F75 5.32 11.20 16.67; F81 5.88 8.17 16.53", "saddle 2": "Si34 5.57 8.33 12.64; Si37 8.34 5.61 12.39; Ge38 10.99 8.27 12.39; Ge39 8.29 11.03 12.62; Si42 7.25 7.12 13.83; Si47 9.49 9.36 13.87; Si49 6.22 5.29 15.08; Ge50 7.08 8.77 16.96; Si55 11.33 10.44 15.05; F74 7.65 10.13 15.97; F75 5.23 11.22 16.69; F81 5.59 8.53 16.04", "the path's end": "Si34 5.58 8.33 12.63; Si37 8.34 5.62 12.40; Ge38 10.98 8.27 12.41; Ge39 8.31 11.02 12.62; Si42 7.28 7.17 13.85; Si47 9.44 9.32 13.90; Si49 6.24 5.33 15.10; Ge50 6.75 9.55 17.31; Si55 11.31 10.42 15.05; F74 7.85 10.33 16.16; F75 5.28 11.18 16.63; F81 5.95 8.61 16.03"}, "run_times": ["r²SCAN+rVV10 relaxation, with the learned potential PET-MAD choosing the steps, 8 runs (79 to 82 atoms): 42 to 613 s each on 16 vCPUs (AMD EPYC, Intel Xeon).", "r²SCAN+rVV10 single point, with a search for lower electronic states, 15 runs (79 to 82 atoms): 64 to 583 s each on 16 vCPUs (AMD EPYC, Intel Xeon).", "search for the lowest product with the learned potential PET-MAD and D3(BJ), 2 runs (82 atoms): 57 to 257 s each on 16 vCPUs (AMD EPYC, Intel Xeon).", "r²SCAN+rVV10 relaxation of a molecule in the DFT code, with the learned potential PET-MAD choosing the steps, 2 runs (2 to 3 atoms): 16 to 36 s each on 8 vCPUs (AMD EPYC, Intel Xeon).", "r²SCAN+rVV10 single point of a molecule in the DFT code, with a search for lower electronic states, 2 runs (2 to 3 atoms): 18 to 45 s each on 8 vCPUs (AMD EPYC, Intel Xeon).", "relaxations with the learned potential PET-MAD and D3(BJ) (82 atoms): 176 s on 8 vCPUs (Intel Xeon).", "search for the step's paths with the learned potential PET-MAD and D3(BJ) (82 atoms): 1,787 s on 16 vCPUs (AMD EPYC).", "starts for a second search with the learned potential PET-MAD and D3(BJ) (82 atoms): 317 s on 8 vCPUs (AMD EPYC).", "searches for saddles and their ends with a learned potential, and not DFT (82 atoms): 24 s on one shared H100.", "single points on a second search's paths with the learned potential PET-MAD and D3(BJ) (82 atoms): 26 s on 4 vCPUs (Intel Xeon).", "r²SCAN+rVV10 search for saddles and their ends in the DFT code, with the learned potential PET-MAD choosing the steps (82 atoms): 5,639 s on 16 vCPUs (AMD EPYC).", "first guesses at the step's saddles with the learned potential PET-MAD and D3(BJ) (82 atoms): 216 s on 16 vCPUs (AMD EPYC).", "relaxations with a learned potential, and not DFT (79 atoms): 6 s on one shared H100.", "checks of the proposed structures with the learned potential PET-MAD and D3(BJ) (82 atoms): 18 s on 8 vCPUs (AMD EPYC).", "rev-vdW-DF2 single point of a molecule in the DFT code, with a search for lower electronic states (3 atoms): 17 s on 8 vCPUs (Intel Xeon).", "RPBE single point of a molecule in the DFT code, with a search for lower electronic states (3 atoms): 9 s on 8 vCPUs (Intel Xeon).", "HSE06-D3(BJ) single point of a molecule in the DFT code, with a search for lower electronic states (3 atoms): 17 s on 8 vCPUs (AMD EPYC).", "rev-vdW-DF2 single point, with a search for lower electronic states, 2 runs (82 atoms): 87 to 96 s each on 16 vCPUs (AMD EPYC).", "RPBE single point, with a search for lower electronic states, 2 runs (82 atoms): 60 to 78 s each on 16 vCPUs (AMD EPYC, Intel Xeon).", "HSE06-D3(BJ) single point, with a search for lower electronic states, 2 runs (82 atoms): 19 to 28 s each on one H200.", "rev-vdW-DF2 single points on 4 structures in the DFT code, with a search for lower electronic states (82 atoms): 706 s on 16 vCPUs (AMD EPYC).", "RPBE single points on 4 structures in the DFT code, with a search for lower electronic states (82 atoms): 340 s on 16 vCPUs (AMD EPYC).", "HSE06-D3(BJ) single points on 4 structures in the DFT code, with a search for lower electronic states (82 atoms): 72 s on one H200.", "r²SCAN+rVV10 force constants by finite differences in the DFT code, 6 runs (79 to 82 atoms): 444 to 2,423 s each on 16 vCPUs (AMD EPYC).", "r²SCAN+rVV10 force constants by finite differences in the DFT code (3 atoms): 69 s on 8 vCPUs (Intel Xeon).", "ωB97M-V single point, with a search for lower electronic states (82 atoms): 61 s on one H200."]}